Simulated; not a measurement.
{"formula": "ZnSe", "space_group": "F-43m", "property": "infrared spectrum", "method": {"name": "r²SCAN, from the harmonic vibrations at Γ and the Born charges", "program": "dft", "known_error": "In our tests of r²SCAN on 200 measured infrared and Raman lines of 41 crystals, half of the frequencies were within 1.6% and nine in ten within 7%, soft ones worst, but no intensity was compared with a measurement."}, "notes": ["By symmetry, the optical modes are T2, seen in both Raman and infrared spectra.", "The lines are at their harmonic, transverse frequencies. Stability away from Γ wasn't calculated. Intensities are areas, averaged over directions and for a mole of the formula as it's written. A relative one has the largest as 100. Only the main shares of the kinetic energy are given.", "The remaining notes are on the crystal's structure and ground state.", "The gap in r²SCAN is typically 20 to 30% too narrow, by our tests."], "values": {"infrared_active_lines": 1, "strongest_line_cm-1": 204, "its_intensity_km_per_mol": 345, "total_intensity_km_per_mol": 345, "highest_polar_longitudinal_frequency_cm-1": 248, "lines": [{"frequency_cm-1": 204, "symmetry": "T2", "relative_intensity": 100, "raman_active": true, "kinetic_energy": "Zn 55%, Se 45%"}]}, "measured": ["The measured highest Raman-active phonon that isn't an LO mode is 205 cm⁻¹, at room temperature, by Raman scattering, on a film (Lin et al., Journal of Applied Physics, 2007).", "A measured frequency includes anharmonicity, which a harmonic one leaves out, and a mode that the measurement doesn't see can lie higher.", "Measured: zone-centre LO phonon 252 cm⁻¹.", "Measured: zone-centre LO phonon 252 cm⁻¹ (cubic, bulk).", "Measured: zone-centre LO phonon 253 cm⁻¹ (cubic, 298 K, Raman scattering)."], "structure": {"cell": {"a": 5.666}, "sites": [["Zn", "4a", 0, 0, 0], ["Se", "4c", 0.25, 0.25, 0.25]], "relaxed_in": "r²SCAN", "starting_structure": "a measured one from the Crystallography Open Database"}, "ground_state": {"method": "r²SCAN", "program": "dft", "energy_above_hull_meV_per_atom": 0, "magnetic_order": "none"}, "notes_on_the_results": {"notes": ["The Born charges, as means over directions and each element's atoms, are 2.06 for Zn and −2.06 for Se. A flat surface's strongest phonon polariton, at which the permittivity is −1, lies at 243 cm⁻¹."]}, "run_times": {"this_property": ["r²SCAN DFPT Γ-point phonons, permittivity and Born charges with their ground state (2 atoms, 7×7×7 k-mesh, 8×8×8 k-mesh for the field's response in a reduced basis): 31 s on 4 vCPUs (Intel Xeon)."]}}